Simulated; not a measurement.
{"formula": "CaAg2O4", "space_group": "I4_1/a", "property": "point defect", "of": {"defect": "Ag on Ca's site"}, "method": {"name": "r²SCAN supercell at one k-point, searched from several starting structures in PBEsol, corrected for its size, and set against HSE06's band edges", "program": "VASP 6.6.1, with our DFT code for the band edges and the permittivity, and pydefect 0.10.1 for the correction"}, "notes": ["Charges from +3 to −1 were calculated, in a supercell of 70 atoms whose images lie 10.1 Å apart. There, at one mean-value k-point, away from Γ, VASP relaxed 20 defect structures with PBEsol, and then, with r²SCAN, the best at each charge that the defect held. A relaxation stops, often at its first step in the second functional, once it is predicted to gain under 4 meV more in the first or 8 meV in the second, and that gain is counted. One that runs out of steps may have up to 50 meV left. The size correction (after Kumagai and Oba) uses a static permittivity of 10.5 to 13.5 by axis.", "Each charge's spin was chosen at a k-point that splits degenerate levels, and in PBEsol unless another came close there, so a higher one may be the true one. Only the nearest neighbours are listed, so longer bonds may be left out. HSE06 often makes so wide a gap too narrow, by a few tenths of an eV or, in the widest, by over 2 eV, so levels may lie further from one edge or both than is given, and one just inside the true gap may be missed. The edges' error also passes into the formation energies of charged states, and of those with a shallow or localised carrier.", "The remaining notes are on the crystal's structure and ground state.", "In our tests on oxides and fluorides of Cu or Ag that is beyond divalent, the gap in r²SCAN was typically 45 to 65% narrower than HSE06's, which may itself be too wide."], "caution": "Some of these results are doubtful; see the notes after them.", "structure": {"origin_choice": 2, "cell": {"a": 5.939, "c": 10.056}, "sites": [["Ag", "8c", 0, 0, 0], ["Ca", "4b", 0, 0.25, 0.625], ["O", "16f", 0.1488, 0.0456, 0.8233]], "relaxed_in": "r²SCAN", "starting_structure": "a calculated one from the Materials Project"}, "values": {"host_band_gap_eV": 2.48, "stable_charges": null, "transition_levels": [{"charges": "+1/0", "above_valence_band_eV": null, "below_conduction_band_eV": null}, {"charges": "0/-1", "above_valence_band_eV": 1.99, "below_conduction_band_eV": 0.49}], "formation_energy_with_fermi_level_at_valence_band_top_eV": {"+1": null, "0": 1.54, "-1": 3.53}, "formation_energy_with_fermi_level_in_mid_gap_eV": 1.54, "growth_for_these_energies": {"chemical_potentials_from_elements_at_0_K_eV": {"Ag": -0.04, "Ca": -6.1}, "in_equilibrium_with": ["solid CaAgO₂ (structure by analogy)", "solid Ag₃O from the Materials Project"]}, "unpaired_electrons": {"+1": null, "0": 1, "-1": 0}}, "ground_state": {"method": "r²SCAN", "program": "our DFT code", "energy_above_hull_meV_per_atom": 0, "magnetic_order": "none"}, "notes_on_the_results": {"notes": ["Aligned by the mean electrostatic potential, HSE06's valence-band top lies 0.92 eV below r²SCAN's, and its conduction-band bottom 0.26 eV above r²SCAN's, whose gap is 1.30 eV with the supercell's settings. Unless it is said below, a deep level stays put while those edges move, so its depth changes by that edge's shift.", "At a charge of +1, it has 8 O at 2.14 to 2.70 Å, where Ca had 8 O at 2.47 to 2.50 Å. At a charge of 0, with one unpaired electron and 39% of the atoms' spin on one Ag, it has 8 O at 2.29 to 2.62 Å, where Ca had 8 O at 2.47 to 2.50 Å. At a charge of −1, it has 8 O at 2.43 to 2.56 Å, where Ca had 8 O at 2.47 to 2.50 Å.", "By these energies the crystal can't form from O₂ at 1000 K and 1 bar (−1.10 eV for O), so the growth that needs the least of that gas is taken, whether or not it is the best.", "The following capture's numbers are only for information, and aren't settled, since the energy of one of its two charges isn't. At a charge of +1 the defect can capture an electron from the conduction-band bottom, which frees 1.31 eV. The atoms then move, by 2.0 amu^½ Å in mass-weighted distance, and give 0.24 eV to phonons, so the emission peaks at 1.07 eV. Of that relaxation, 0.07 eV is the correction for the cell's size, mostly for the ions' polarisation beyond it. The motion and its forces are only those within the cell. By the forces that set off that motion, the phonons' mean energy is 35 meV. That makes the band 0.22 eV wide at half its height in the cold, and 0.28 eV at 300 K. The classical barrier to capture and the Huang–Rhys factor are too sensitive to the small forces that were left on the initial structure to be given. Any error in HSE06's gap passes into these energies. Stiff modes rule the phonons' mean energy, so a Huang–Rhys factor made from it would be a lower bound. This isn't the light of a transition within Ag's own d or f shells, which wasn't calculated. In our tests in GaN, this method's emission peaks were 0.15 to 0.9 eV too low.", "Where Ag has a partly filled d or f shell, its levels are less sure, since r²SCAN misplaces such a shell. The spin isn't settled, since with two unpaired electrons the charge of +1 lies only about 0.04 eV higher than with none.", "This method gives each carrier all of its band edge's move from r²SCAN to HSE06, or none of it, though a carrier may really take a part. Carriers that several atoms near the defect share are given none, which may leave the calculated state too low at a charge of +2 and +1. Carriers in a wide orbital are given all of it, which raises the calculated state by 1.8 eV at a charge of +3 and 0.9 eV at +2, and may be too much. So the energy at a charge of +3, +2 or +1 turns on that, and isn't settled. That leaves the list of stable charges and the level (+1/0) unsettled.", "These numbers aren't settled, and are only for information. The charges that came out stable are +1, 0 and −1. With the Fermi level at the valence-band top, the formation energy came out at 1.92 eV at a charge of +3, 0.60 eV at +2 and 0.37 eV at +1. Counted from the valence-band top, the runs put the level (+1/0) at 1.17 eV.", "The remaining notes are on the crystal's structure and ground state.", "Learned potentials relaxed some other structures of this formula and put them higher, and DFT didn't calculate them, so one may still be lower."], "on_the_method": {"known_error": "This sort of defect wasn't checked systematically, but donors' levels deeper than 0.1 eV were 0.4 eV from measured ones on average, and anion vacancies' 0.6 eV; formation energies were 0.5 eV off for Schottky and Frenkel pairs, nearly all in halides, and a like calculation of neutral oxygen vacancies was 0.8 eV off."}}, "run_times": {"this_property": ["Our DFT code, r²SCAN single point (14 atoms, 4×4×4 k-mesh): 6 s on 4 vCPUs (Intel Xeon Platinum 8488C).", "Our DFT code, HSE06 single point with band energies (14 atoms, 5×5×5 k-mesh, bands at 2 k-points): 89 s on 16 vCPUs (Intel Xeon).", "Our DFT code, r²SCAN single point with band energies (14 atoms, 5×5×5 k-mesh, bands at 4 k-points): 15 s on 4 vCPUs (Intel Xeon).", "Our DFT code, r²SCAN DFPT Γ-point phonons, permittivity and Born charges with their ground state (14 atoms, 128 k-points, further k-points of its own for the field's response): 41 s on 16 vCPUs (AMD EPYC).", "pydefect, finite-size charge corrections, 23 runs: 2 to 3 s each on 4 vCPUs, summing to 58 s.", "Its runs, timed or not, include those on the perfect crystal, and any on an element, but not those behind its hull of competing phases."]}}